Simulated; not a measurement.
{"formula": "RbIO3", "space_group": "R3m", "property": "infrared spectrum", "method": {"name": "r²SCAN, from the harmonic vibrations at Γ and the Born charges", "program": "dft", "known_error": "In our tests of r²SCAN on 200 measured infrared and Raman lines of 41 crystals, half of the frequencies were within 1.6% and nine in ten within 7%, soft ones worst, but no intensity was compared with a measurement."}, "notes": ["By symmetry, the optical modes are 3A1 + 4E, seen in both Raman and infrared spectra; and A2, seen in neither.", "Only a few kinds of bond are examined in naming a mode's motion, so it may also stretch others.", "The lines are at their harmonic, transverse frequencies. Stability away from Γ wasn't calculated. Intensities are areas, averaged over directions and for a mole of the formula as it's written. A relative one has the largest as 100, and is null where symmetry forbids the line. Brackets give the direction of the field that is absorbed. Only the main shares of the kinetic energy are given.", "The values leave out spin–orbit coupling.", "The remaining notes are on the crystal's structure and ground state.", "The gap in r²SCAN is typically 20 to 30% too narrow, by our tests.", "With spin–orbit coupling a gap in r²SCAN is usually too narrow, so it needn't be nearer the real one than the gap without."], "structure": {"cell": {"a": 6.404, "c": 7.915}, "sites": [["Rb", "3a", 0, 0, 0], ["I", "3a", 0, 0, 0.4878], ["O", "9b", 0.1445, 0.8555, 0.3796]], "relaxed_in": "r²SCAN", "starting_structure": "a calculated one from the Materials Project"}, "values": {"infrared_active_lines": 7, "strongest_line_cm-1": 721, "its_intensity_km_per_mol": 1638, "total_intensity_km_per_mol": 2285, "highest_polar_longitudinal_frequency_cm-1": 807, "lines": [{"frequency_cm-1": 78, "symmetry": "A1 (∥ c)", "relative_intensity": 2, "raman_active": true, "kinetic_energy": "Rb 67%, I 23%"}, {"frequency_cm-1": 79, "symmetry": "E (⊥ c)", "relative_intensity": 4, "raman_active": true, "kinetic_energy": "Rb 67%, I 21%"}, {"frequency_cm-1": 123, "symmetry": "A2", "relative_intensity": null, "raman_active": false, "kinetic_energy": "O 100%", "motion": "turns IO₃ groups"}, {"frequency_cm-1": 160, "symmetry": "E (⊥ c)", "relative_intensity": 2, "raman_active": true, "kinetic_energy": "O 92%", "motion": "turns IO₃ groups"}, {"frequency_cm-1": 295, "symmetry": "E (⊥ c)", "relative_intensity": 8, "raman_active": true, "kinetic_energy": "O 91%", "motion": "bends IO₃ groups"}, {"frequency_cm-1": 336, "symmetry": "A1 (∥ c)", "relative_intensity": 11, "raman_active": true, "kinetic_energy": "O 80%, I 20%", "motion": "bends IO₃ groups"}, {"frequency_cm-1": 721, "symmetry": "E (⊥ c)", "relative_intensity": 100, "raman_active": true, "kinetic_energy": "O 87%", "motion": "stretches I–O antisymmetrically"}, {"frequency_cm-1": 754, "symmetry": "A1 (∥ c)", "relative_intensity": 13, "raman_active": true, "kinetic_energy": "O 92%", "motion": "stretches I–O symmetrically"}]}, "ground_state": {"method": "r²SCAN", "program": "dft", "energy_above_hull_meV_per_atom": 0, "magnetic_order": "none"}, "notes_on_the_results": {"notes": ["The Born charges, as means over directions and each element's atoms, are 1.26 for Rb, 3.58 for I and −1.61 for O. A line's dipole needn't follow from the mean Born charges, since their principal values run from 2.73 to 4.00 for I and from −2.91 to −0.97 for O."]}, "run_times": {"this_property": ["r²SCAN DFPT Γ-point phonons, permittivity and Born charges with their ground state (5 atoms, 108 k-points, further k-points of its own for the field's response): 21 s on 4 vCPUs (AMD EPYC)."]}}